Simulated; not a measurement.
{"formula": "AgAuF4", "space_group": "I4/mcm", "property": "Seebeck coefficient against doping and temperature", "of": {"carriers": "electrons"}, "method": {"name": "Boltzmann equation at a constant relaxation time, on r²SCAN's bands with spin–orbit coupling", "program": "The DFT code and BoltzTraP2 26.3.1"}, "notes": ["BoltzTraP2 interpolated the bands from 50 k-points that symmetry leaves distinct, and misses further points near the edges by about 2 meV.", "Each mass is that of one parabolic band with as many electrons and the same conductivity or Seebeck coefficient. Those are of the electrons alone, and count the undoped crystal's own among them.", "The values without an axis are for grains of all orientations side by side.", "While one sign of carrier conducts, the coefficient depends on how the relaxation time changes with energy, and not on its length. The second set of values has scattering in proportion to the density of states, which in doped crystals missed measurements by more, nearly always falling short, and sometimes had the wrong sign.", "Doping only moves the Fermi level in the static crystal's bands, which is crude at 10²¹ per cm³. Phonon drag and polarons are left out, and whether the crystal can be so doped or so heated isn't calculated.", "The remaining notes are on the crystal's structure and ground state.", "r²SCAN puts Cu's and Ag's filled d levels too high, so such a compound's gap is typically 1 to 2 eV too narrow, and can close."], "caution": "Some of these results are doubtful; see the notes after them.", "structure": {"cell": {"a": 5.731, "c": 10.746}, "sites": [["Ag", "4a", 0, 0, 0.25], ["Au", "4d", 0, 0.5, 0], ["F", "16l", 0.1709, 0.6709, 0.1277]], "relaxed_in": "r²SCAN", "starting_structure": "a measured one from the Crystallography Open Database"}, "values": {"net_doping_per_cm3": [1e+18, 1e+19, 1e+20, 1e+21], "seebeck_coefficient_microvolt_per_K": {"300 K": [-630, -433, -247, -103], "600 K": [-744, -546, -350, -168], "900 K": [-662, -594, -399, -207]}, "seebeck_coefficient_with_scattering_by_density_of_states_microvolt_per_K": {"300 K": [-534, -338, -156, -42], "600 K": [-653, -455, -261, -92], "900 K": [-664, -520, -325, -139]}, "seebeck_coefficient_by_axis_microvolt_per_K": {"a": {"300 K": [-628, -431, -247, -107], "600 K": [-747, -549, -354, -173], "900 K": [-559, -595, -402, -209]}, "c": {"300 K": [-630, -433, -247, -100], "600 K": [-742, -543, -347, -166], "900 K": [-730, -594, -398, -205]}}, "conductivity_over_relaxation_time_1e18_per_ohm_m_s": {"300 K": [0.013, 0.13, 1.3, 11], "600 K": [0.01, 0.1, 0.99, 8.7], "900 K": [0.01, 0.074, 0.73, 6.6]}, "conductivity_over_relaxation_time_by_axis_1e18_per_ohm_m_s": {"a": {"300 K": [0.0072, 0.072, 0.7, 6.0], "600 K": [0.0055, 0.055, 0.54, 4.8], "900 K": [0.0061, 0.041, 0.4, 3.7]}, "c": {"300 K": [0.026, 0.26, 2.5, 21], "600 K": [0.019, 0.19, 1.9, 16], "900 K": [0.019, 0.14, 1.4, 12]}}, "undoped_seebeck_coefficient_microvolt_per_K": {"600 K": -643, "900 K": -456}, "undoped_seebeck_coefficient_with_scattering_by_density_of_states_microvolt_per_K": {"600 K": -956, "900 K": -634}, "undoped_seebeck_coefficient_by_axis_microvolt_per_K": {"a": {"600 K": -272, "900 K": -195}, "c": {"600 K": -946, "900 K": -676}}, "undoped_conductivity_over_relaxation_time_1e18_per_ohm_m_s": {"600 K": 6.7e-05, "900 K": 0.0061}, "undoped_conductivity_over_relaxation_time_by_axis_1e18_per_ohm_m_s": {"a": {"600 K": 4.5e-05, "900 K": 0.0042}, "c": {"600 K": 0.00011, "900 K": 0.0099}}, "undoped_carriers_of_each_sign_per_cm3": {"600 K": 5200000000000000.0, "900 K": 6.5e+17}, "fermi_level_above_the_conduction_band_bottom_eV": {"300 K": [-0.12, -0.06, 0.01, 0.11], "600 K": [-0.31, -0.19, -0.07, 0.07], "900 K": [-0.52, -0.36, -0.18, 0.01]}, "conductivity_mass_in_electron_masses": {"300 K": [2.1, 2.1, 2.2, 2.5], "600 K": [2.8, 2.8, 2.8, 3.3], "900 K": [3.8, 3.8, 3.9, 4.3]}, "seebeck_mass_in_electron_masses": {"300 K": [2.9, 2.9, 3.1, 3.7], "600 K": [3.5, 3.5, 3.5, 3.6], "900 K": [3.4, 3.4, 3.4, 3.4]}, "highest_power_factor_over_relaxation_time_1e10_W_per_m_K2_s": {"300 K": 12, "600 K": 25, "900 K": 28}, "doping_at_that_power_factor_per_cm3": {"300 K": 7e+20, "600 K": 1e+21, "900 K": 1e+21}, "seebeck_coefficient_at_that_power_factor_microvolt_per_K": {"300 K": -126, "600 K": -168, "900 K": -207}, "gap_of_these_bands_eV": 1.25}, "ground_state": {"method": "r²SCAN", "program": "dft", "energy_above_hull_meV_per_atom": 0, "magnetic_order": "none"}, "notes_on_the_results": {"notes": ["The undoped crystal's own electrons and holes change the coefficient by 10 μV/K or more up to 10¹⁸ per cm³ at 900 K, and the second set's often at heavier doping and lower temperature too. Those values hang on the gap, and on giving electrons and holes the same relaxation time. r²SCAN usually makes a gap too narrow. HSE06 gives these bands a gap of 2.66 eV.", "The bands have a gap of 1.25 eV, against a gap of 1.28 eV without spin–orbit coupling.", "Within 0.3 eV of their bottom, the conduction bands have minima at Γ (one valley) and at Γ (one valley, 0.06 eV higher).", "The undoped values hang on the gap, and the coefficient above all on the assumption that electrons and holes have the same relaxation time. At 600 K they hold only for a perfect crystal, since a real one's defects can outnumber so few carriers. At 600 K the coefficient can be tens of μV/K off, since the sums count no state over 18 kT from the Fermi level. At 300 K the gap is too wide for the sums to give them.", "The highest power factor is sought among the dopings of 10¹⁷ to 10²¹ per cm³ that give the coefficient the carriers' own sign, and leave the Fermi level within 0.5 eV of the gap. At 600 and 900 K it is still rising at one of those limits."], "on_the_method": {"known_error": "In our only tests with gaps over 1 eV in r²SCAN, on three oxides and TiCoSb, whose gaps reach 2.2 eV, it fell short of all 14 measured coefficients, typically by a third."}}, "run_times": {"this_property": ["r²SCAN+SOC single point with band energies, 2 runs (12 atoms, 75 k-points): 14 s (bands at 30 k-points) and 16 s (bands at 48 k-points) on 16 vCPUs (AMD EPYC).", "BoltzTraP2, band interpolation and Boltzmann transport (12 atoms, 12 bands, 50 irreducible k-points): 7 s on 4 vCPUs (Intel Xeon).", "BoltzTraP2, band interpolation and search for valleys (12 atoms, 12 bands, 50 irreducible k-points): 2 s on 4 vCPUs (Intel Xeon).", "Together these used 8.6 vCPU-minutes."]}}